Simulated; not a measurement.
{"formula": "AgCoS2", "space_group": "R-3m", "property": "band gap", "method": {"name": "HSE06, without phonons or spin–orbit coupling, but for the values that name the coupling", "program": "dft", "known_error": "In our tests on eight compounds of Cr, Fe, Co or Ni without moments, HSE06's gap was always wider than the measured one, by 0.5 to 2.3 eV, about as much as it lay above plain r²SCAN's."}, "notes": ["If this gap lies between the filled and the empty d levels of Co, HSE06 may overstate it, since in pyrite it sets such levels over 1 eV farther apart than GW does (Zhang and Jiang, 2021, Front. Chem. 9, 747972).", "HSE06's band edges were sought on its k-mesh, at points where the ground state's bands lie at or near their edges, and where its own levels pointed to a narrower gap. So a place that symmetry doesn't fix is usually taken from those bands, and is only rough.", "Coordinates of k are in the reciprocal axes of the conventional cell."], "structure": {"cell": {"a": 3.349, "c": 21.201}, "sites": [["Ag", "3a", 0, 0, 0], ["Co", "3b", 0, 0, 0.5], ["S", "6c", 0, 0, 0.1125]], "relaxed_in": "r²SCAN", "starting_structure": "a guess, made by putting other elements into a known structure and scaling its cell"}, "values": {"band_gap_eV": 1.28, "gap_type": "indirect", "valence_top_at": "zone-boundary point k = (0, 0, 1.5)", "conduction_bottom_at": "near k = (0, 0.3, 0.87)", "least_direct_gap_eV": 2.5, "least_direct_gap_at": "near k = (0, 0.25, 1.25)", "band_gap_with_spin_orbit_eV": 1.23}, "ground_state": {"method": "r²SCAN", "program": "dft", "energy_above_hull_meV_per_atom": 0, "band_gap_eV": 0.63, "magnetic_order": "none"}, "notes_on_the_results": {"notes": ["The gap with spin–orbit coupling is HSE06's, less the 0.05 eV that the coupling takes from the gap in r²SCAN on this structure.", "The remaining notes are on the crystal's structure and ground state.", "The crystal's relaxation began in space group P2_1/m with 8 atoms in the primitive cell, and ended within 0.03 Å of the higher symmetry of space group R-3m."]}, "run_times": {"this_property": ["HSE06 single point with band energies (4 atoms, 256 k-points, bands at 5 k-points): 14 s on 16 vCPUs (AMD EPYC).", "r²SCAN+SOC single point with band energies (4 atoms, 256 k-points, with a search for the band edges over many further k-points): 11 s on 4 vCPUs (AMD EPYC).", "Together these used 4.5 vCPU-minutes.", "Of these, the runs added for a study of the band edges with spin–orbit coupling (methods run: r²SCAN+SOC) used 44 vCPU-seconds.", "A calculation may also rest on runs that weren't added for it."]}}